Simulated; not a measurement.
{"formula": "LaSc2Mg", "space_group": "Immm", "property": "Bader charges", "method": {"name": "r²SCAN, with Bader's analysis of the density", "program": "our DFT code", "known_error": "In our tests on over 100 crystals, our DFT code's and VASP's mean charges of an element differed by 0.01 e in the median, and by about 0.3 e at most, in perchlorates, where our DFT code's match a calculation with all the electrons."}, "notes": ["A Bader charge is not an oxidation state: in a salt it's usually smaller, and in an alloy it also counts how the atoms share the space.", "Our own script averages the atoms' charges, and gives any maximum of the density on a bond between two like atoms of a non-metal or metalloid to those atoms.", "Electrons between the atoms, as in an electride, count as an atom's unless the density has a maximum there."], "caution": "The crystal's structure or ground state is in some doubt; see the notes after the results.", "structure": {"cell": {"a": 3.626, "b": 5.561, "c": 10.946}, "sites": [["La", "2a", 0, 0, 0], ["Sc", "4j", 0.5, 0, 0.2729], ["Mg", "2c", 0.5, 0.5, 0]], "relaxed_in": "r²SCAN", "starting_structure": "a calculated one from the Alexandria database"}, "values": {"mean_charges_e": {"La": 0.32, "Sc": 0.19, "Mg": -0.7}, "mean_basin_volumes_Å3": {"La": 32.4, "Sc": 25.6, "Mg": 26.8}}, "ground_state": {"method": "r²SCAN", "program": "our DFT code", "energy_above_hull_meV_per_atom": 97, "magnetic_order": "antiferromagnetic"}, "notes_on_the_results": {"notes": ["The remaining notes are on the crystal's structure and ground state.", "Only some starts reach its moments, and DFT often gives such a metal moments that the real one lacks, so this one's may not be real."]}, "run_times": {"this_property": ["Our DFT code, r²SCAN single point with Bader charges (8 atoms, 1,000 k-points, spin-polarised): 2.4 min on 16 vCPUs (Intel Xeon)."]}}